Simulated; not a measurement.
{"material": "amorphous SiO₂/largely crystalline HfO₂ with an oxide layer of 75% Yb and 25% In", "family": "dipole layers between amorphous silica and largely crystalline hafnia", "design": {"dopant": "Yb", "codopant": "In", "share": 25}, "added_cations_1e14_per_cm2": {"In": 1.81, "Yb": 5.44}, "method": "Learned potentials made this structure. NEP89 quenched the two films, and PET-MAD relaxed them, and then, with every mass set to 25 u, melted the middle of the stack at 5000 K, held it at 3200 K for 4.5 ps, cooled it to 1400 K in 9 ps and then to 100 K, and relaxed it. r²SCAN in VASP at 420 eV (PAW, Γ point, dipole correction) then relaxed it for up to 12 steps, towards 0.12 eV/Å. Atoms tagged 0 stayed where the potentials put them, and those tagged 2 moved as one body. A threshold shift is the vacuum step of a blank, which is the same stack with a layer of HfO₂, less this stack's. The learned potential is poor for open 4f shells, so it melted Lu in place of Yb, and only the DFT relaxation tells the two apart. There Yb is trivalent, with its 4f electrons held in the core, so their levels are left out of the gap. Our DFT code has no PAW file of Eu, Gd or Yb with 4f in the core, so VASP calculated these cells. The undoped ones are our DFT code's.", "check_against_measurements": "This method missed its check: for six elements, differences between mean shifts were 0.32 V off, where 0.25 was allowed and predicting no change gives 0.44. That supports a large change's direction, and not its size. The other quantities are unchecked. No measured shift was compared for In. No measured shift was compared for Yb.", "limits": "There is no silicon channel, gate metal or fixed charge, and the layer was put at the interface by hand. The potentials have no explicit long-range electrostatics. PET-MAD's energies favour large dipoles more than r²SCAN's do, so it probably exaggerates differences between layers. The slab's free faces can set its gap. The melt's height is fixed by an assumed volume for each oxide, which the added thickness mostly repeats.", "note": "This is one small glass. Its step scatters from glass to glass by 0.6 to 1.2 V, depending on the layer, so only the mean of many is a prediction. A state's shares are of its weight inside VASP's PAW spheres, and another division would give other shares.", "zero_of_the_shifts": "The blank only adds HfO₂ to HfO₂, which should shift nothing, yet its vacuum step lies 0.26 ± 0.05 V from that of the stack with no layer, for an unknown cause. So the zero of these shifts is unsure by about that much, and those from the blank were mostly more negative than the measured ones. This layer's mean shift is negative from the blank and positive from the stack with no layer, so the calculation doesn't show which way it moves a threshold.", "threshold_shift_of_all_cells_V": {"mean": -0.165, "standard_error": 0.072, "cells": 125, "mean_from_the_stack_with_no_layer": 0.103}, "r2SCAN": {"vacuum_step_hafnia_less_silica_eV": -0.26, "slab_gap_eV": 1.96, "highest_filled_state_shares": {"O": 0.94, "Si": 0.0, "Hf": 0.06, "Yb": 0.0, "In": 0.0}, "lowest_empty_state_shares": {"O": 0.41, "Si": 0.01, "Hf": 0.03, "Yb": 0.05, "In": 0.49}, "threshold_shift_V": -0.969, "largest_force_left_eV_per_angstrom": 0.116, "dopants": {"In": {"effective_coordination_number": 4.61, "oxygen_bond_angstrom": 2.14, "share_of_its_oxygens_on_Si": 0.2, "share_of_its_oxygens_on_Hf": 0.8}, "Yb": {"effective_coordination_number": 5.46, "oxygen_bond_angstrom": 2.221, "share_of_its_oxygens_on_Si": 0.38, "share_of_its_oxygens_on_Hf": 0.69}}, "Si_O_Si_bridges": 42, "oxygens_on_one_Si": 12, "O_O_bonds": 0}, "structure_from_the_learned_potentials": {"cell_angstrom": [10.5, 10.5, 29.0], "elements": "O Si O O Si Si O O O O O Si O Si O Si O O Si O O O O Si Si O Si O Si O Si O O O Si Si O O Si O O O Si O Si O Si Si Si O O O Si Si O O O Si O O O O O O O Si O O O O O O O O O Hf Hf O O O O O O O O Hf O O O O O O O Hf O O O O O O Hf Hf O O O O Hf O Hf Hf O O O Hf Hf O O O O Hf O O O Hf O Hf O O O Hf Hf Hf O Hf O Hf O Hf Hf Hf Hf O O Hf O O O O Yb O O O O Yb O Yb Yb In O O Yb In Yb O", "tags": "10000011001001100010110110111100101010111001000100110000111000100000101021221112222212211222121221111221111112211112122111212222222222111122111111111111111111111111", "positions_angstrom": [[8.514, 9.541, 9.642], [5.124, 1.172, 6.17], [5.323, 3.706, 8.508], [8.865, 1.651, 5.872], [7.66, 2.62, 6.391], [10.136, 1.412, 6.842], [7.597, 0.471, 11.822], [3.493, 1.234, 10.095], [8.237, 4.099, 6.139], [4.528, 6.225, 8.514], [1.318, 7.595, 12.074], [8.641, 9.618, 7.999], [7.549, 8.554, 5.148], [1.422, 0.902, 16.647], [2.944, 3.051, 12.1], [0.167, 6.698, 8.534], [8.772, 8.165, 7.297], [3.753, 8.69, 8.974], [3.076, 10.233, 9.387], [9.89, 0.076, 7.721], [9.55, 3.901, 10.202], [5.249, 1.526, 12.764], [0.75, 8.021, 7.737], [10.432, 6.874, 11.667], [2.398, 8.74, 11.807], [2.434, 0.303, 8.033], [5.422, 8.41, 11.253], [5.276, 10.018, 11.078], [2.769, 2.676, 10.489], [3.264, 4.065, 9.788], [5.025, 7.752, 8.558], [9.002, 6.321, 5.329], [6.138, 1.911, 10.261], [10.246, 2.674, 7.871], [8.94, 0.071, 10.882], [6.013, 2.256, 8.704], [9.967, 10.21, 12.034], [3.163, 4.462, 7.11], [10.227, 2.604, 9.511], [0.219, 5.271, 12.064], [3.868, 7.915, 11.643], [3.552, 1.296, 5.789], [1.809, 5.321, 6.808], [0.732, 1.035, 15.179], [9.44, 5.14, 6.357], [1.423, 5.681, 8.361], [2.34, 0.419, 6.423], [9.498, 4.109, 11.81], [8.935, 7.883, 5.689], [7.305, 10.165, 7.275], [2.076, 9.657, 10.53], [2.592, 5.92, 14.493], [4.047, 4.688, 8.502], [1.264, 8.144, 6.188], [5.156, 1.198, 7.807], [0.493, 4.634, 6.088], [6.005, 7.827, 9.858], [6.06, 0.88, 11.507], [9.353, 1.384, 10.047], [9.471, 5.82, 7.835], [0.996, 1.225, 6.018], [10.416, 8.448, 5.284], [8.083, 4.576, 12.372], [2.024, 6.709, 5.942], [6.22, 2.295, 5.679], [6.49, 9.203, 6.227], [7.465, 2.416, 7.995], [5.609, 8.139, 7.082], [10.28, 7.017, 10.057], [2.268, 9.375, 5.901], [1.223, 2.476, 10.107], [5.518, 10.246, 5.492], [4.4, 4.96, 23.802], [9.161, 7.314, 12.51], [6.884, 10.209, 22.035], [8.359, 3.209, 23.421], [0.772, 6.631, 19.197], [6.309, 6.518, 18.01], [6.045, 4.235, 14.509], [1.634, 3.206, 22.036], [4.402, 8.458, 23.799], [6.881, 3.21, 22.039], [9.607, 3.218, 21.834], [4.402, 1.459, 23.799], [6.488, 0.126, 17.436], [5.769, 4.96, 22.329], [4.36, 10.211, 21.842], [0.834, 6.454, 17.056], [5.699, 5.138, 20.189], [1.634, 6.706, 22.038], [1.96, 1.454, 23.849], [9.654, 1.461, 23.788], [8.014, 2.243, 18.636], [0.521, 4.956, 22.321], [8.127, 4.457, 19.909], [7.214, 8.46, 23.85], [1.959, 4.954, 23.851], [4.668, 9.18, 18.526], [2.786, 6.57, 18.666], [5.913, 1.402, 20.199], [10.146, 10.182, 19.51], [0.524, 8.455, 22.319], [4.356, 6.711, 21.843], [5.056, 1.558, 15.923], [8.303, 9.673, 19.281], [3.686, 8.03, 16.148], [6.468, 3.297, 19.678], [0.488, 4.93, 20.179], [4.682, 9.866, 16.642], [0.524, 1.455, 22.318], [7.215, 1.458, 23.849], [8.098, 1.825, 15.107], [0.523, 0.104, 17.739], [6.356, 10.079, 19.41], [9.752, 3.302, 19.586], [1.96, 8.457, 23.849], [4.198, 4.989, 16.615], [6.883, 6.709, 22.04], [1.637, 10.206, 22.033], [6.26, 5.612, 16.238], [10.324, 4.512, 15.095], [2.67, 9.542, 13.17], [9.653, 4.961, 23.795], [7.053, 2.02, 16.809], [9.654, 8.457, 23.79], [8.36, 6.707, 23.423], [4.354, 3.214, 21.844], [9.607, 6.71, 21.834], [7.212, 4.959, 23.852], [3.105, 3.205, 23.428], [8.361, 10.207, 23.419], [5.772, 1.458, 22.328], [9.61, 10.21, 21.834], [3.107, 10.205, 23.425], [0.551, 8.45, 20.071], [2.736, 6.388, 16.455], [8.231, 6.204, 15.348], [7.795, 7.656, 13.933], [3.106, 6.705, 23.428], [5.772, 8.459, 22.327], [3.84, 2.974, 16.641], [4.954, 9.734, 14.633], [9.341, 6.59, 18.508], [9.586, 5.362, 16.767], [5.954, 7.097, 14.965], [10.022, 2.954, 12.863], [6.165, 8.216, 20.264], [2.86, 0.141, 16.241], [9.508, 0.494, 13.992], [0.115, 1.519, 20.147], [5.527, 3.103, 17.905], [10.239, 3.854, 17.806], [8.48, 9.277, 14.597], [8.321, 3.846, 14.358], [3.14, 2.968, 14.684], [1.388, 4.192, 13.776], [3.521, 0.718, 14.124], [4.688, 3.476, 13.275], [2.106, 2.29, 17.268], [6.215, 7.98, 12.565], [4.262, 7.866, 14.015], [4.624, 7.002, 19.44], [7.65, 6.544, 19.809], [7.71, 4.128, 16.581]]}, "structure_after_r2SCAN": {"cell_angstrom": [10.5, 10.5, 29.0], "elements": "O Si O O Si Si O O O O O Si O Si O Si O O Si O O O O Si Si O Si O Si O Si O O O Si Si O O Si O O O Si O Si O Si Si Si O O O Si Si O O O Si O O O O O O O Si O O O O O O O O O Hf Hf O O O O O O O O Hf O O O O O O O Hf O O O O O O Hf Hf O O O O Hf O Hf Hf O O O Hf Hf O O O O Hf O O O Hf O Hf O O O Hf Hf Hf O Hf O Hf O Hf Hf Hf Hf O O Hf O O O O Yb O O O O Yb O Yb Yb In O O Yb In Yb O", "tags": "10000011001001100010110110111100101010111001000100110000111000100000101021221112222212211222121221111221111112211112122111212222222222111122111111111111111111111111", "positions_angstrom": [[8.509, 9.52, 9.63], [5.124, 1.172, 6.17], [5.323, 3.706, 8.508], [8.865, 1.651, 5.872], [7.66, 2.62, 6.391], [10.136, 1.412, 6.842], [7.63, 0.424, 11.81], [3.508, 1.197, 10.09], [8.237, 4.099, 6.139], [4.528, 6.225, 8.514], [1.383, 7.486, 12.017], [8.641, 9.618, 7.999], [7.549, 8.554, 5.148], [1.495, 0.552, 16.58], [2.931, 3.017, 12.049], [0.167, 6.698, 8.534], [8.772, 8.165, 7.297], [3.753, 8.69, 8.974], [3.063, 10.211, 9.385], [9.89, 0.076, 7.721], [9.539, 3.884, 10.138], [5.26, 1.457, 12.726], [0.75, 8.021, 7.737], [10.48, 6.801, 11.641], [2.444, 8.647, 11.765], [2.434, 0.303, 8.033], [5.477, 8.324, 11.239], [5.316, 9.936, 11.112], [2.769, 2.641, 10.454], [3.258, 4.041, 9.766], [5.025, 7.752, 8.558], [9.002, 6.321, 5.329], [6.151, 1.844, 10.24], [10.246, 2.674, 7.871], [8.963, 0.019, 10.878], [6.013, 2.256, 8.704], [9.98, 10.062, 12.004], [3.163, 4.462, 7.11], [10.229, 2.573, 9.505], [0.278, 5.198, 11.983], [3.91, 7.814, 11.566], [3.552, 1.296, 5.789], [1.809, 5.321, 6.808], [0.732, 0.735, 15.159], [9.44, 5.14, 6.357], [1.423, 5.681, 8.361], [2.34, 0.419, 6.423], [9.525, 4.084, 11.748], [8.935, 7.883, 5.689], [7.305, 10.165, 7.275], [2.08, 9.606, 10.524], [2.786, 5.638, 14.319], [4.047, 4.688, 8.502], [1.264, 8.144, 6.188], [5.156, 1.198, 7.807], [0.493, 4.634, 6.088], [6.047, 7.815, 9.811], [6.09, 0.816, 11.495], [9.386, 1.34, 10.059], [9.471, 5.82, 7.835], [0.996, 1.225, 6.018], [10.416, 8.448, 5.284], [8.129, 4.536, 12.369], [2.024, 6.709, 5.942], [6.22, 2.295, 5.679], [6.49, 9.203, 6.227], [7.465, 2.416, 7.995], [5.609, 8.139, 7.082], [10.271, 7.014, 10.044], [2.268, 9.375, 5.901], [1.236, 2.427, 10.055], [5.518, 10.246, 5.492], [4.418, 4.51, 23.588], [9.22, 7.208, 12.503], [6.902, 9.759, 21.821], [8.377, 2.76, 23.207], [0.857, 6.201, 19.054], [6.395, 6.134, 17.876], [6.136, 3.881, 14.467], [1.652, 2.756, 21.822], [4.42, 8.008, 23.585], [6.899, 2.76, 21.825], [9.624, 2.768, 21.62], [4.42, 1.009, 23.585], [6.511, -0.217, 17.301], [5.787, 4.51, 22.115], [4.377, 9.761, 21.628], [0.919, 6.038, 16.923], [5.758, 4.691, 20.006], [1.652, 6.256, 21.824], [1.978, 1.004, 23.635], [9.672, 1.012, 23.574], [8.073, 1.839, 18.457], [0.538, 4.507, 22.107], [8.204, 4.043, 19.724], [7.232, 8.011, 23.636], [1.977, 4.504, 23.637], [4.745, 8.767, 18.389], [2.859, 6.166, 18.497], [5.984, 0.978, 20.009], [10.203, 9.744, 19.36], [0.542, 8.005, 22.104], [4.373, 6.262, 21.629], [5.085, 1.253, 15.806], [8.369, 9.255, 19.074], [3.71, 7.705, 16.037], [6.558, 2.876, 19.526], [0.555, 4.478, 19.984], [4.714, 9.507, 16.542], [0.542, 1.006, 22.104], [7.232, 1.008, 23.635], [8.151, 1.496, 14.974], [0.624, -0.323, 17.634], [6.438, 9.662, 19.251], [9.813, 2.871, 19.388], [1.978, 8.008, 23.635], [4.249, 4.649, 16.5], [6.901, 6.259, 21.825], [1.654, 9.757, 21.819], [6.342, 5.242, 16.116], [10.378, 4.259, 14.959], [2.727, 9.389, 13.147], [9.67, 4.512, 23.581], [7.084, 1.651, 16.663], [9.672, 8.008, 23.576], [8.378, 6.258, 23.208], [4.372, 2.765, 21.63], [9.625, 6.26, 21.62], [7.23, 4.509, 23.638], [3.123, 2.755, 23.214], [8.378, 9.758, 23.205], [5.789, 1.009, 22.114], [9.628, 9.76, 21.62], [3.124, 9.756, 23.211], [0.597, 8.011, 19.9], [2.81, 6.045, 16.336], [8.265, 5.88, 15.278], [7.793, 7.322, 13.887], [3.124, 6.255, 23.214], [5.79, 8.01, 22.113], [3.889, 2.648, 16.586], [5.021, 9.412, 14.558], [9.439, 6.186, 18.379], [9.637, 4.994, 16.664], [5.954, 6.694, 14.817], [10.086, 2.877, 12.708], [6.252, 7.799, 20.086], [2.922, -0.188, 16.136], [9.513, 0.102, 14.039], [0.152, 1.088, 19.963], [5.611, 2.762, 17.76], [10.284, 3.434, 17.612], [8.448, 8.918, 14.632], [8.392, 3.529, 14.247], [3.144, 2.697, 14.651], [1.426, 3.946, 13.64], [3.698, 0.494, 14.078], [4.625, 3.411, 13.275], [2.19, 1.922, 17.233], [6.257, 7.777, 12.507], [4.275, 7.55, 13.918], [4.708, 6.568, 19.271], [7.739, 6.127, 19.665], [7.795, 3.767, 16.444]]}, "run_times": ["melt and quench of 2 cells with the learned potential PET-MAD, 64 runs (164 atoms): 4,088 to 6,541 s each on 4 vCPUs (AMD EPYC).", "r²SCAN relaxation in VASP, 127 runs (164 atoms): 902 to 9,894 s each on 16 vCPUs (AMD EPYC, Intel Xeon).", "HSE06 single point in VASP, 4 runs (164 atoms): 1,234 to 2,274 s each on 16 vCPUs (AMD EPYC).", "r²SCAN relaxation in VASP, with no result as it passed its time limit: 24,004 s on 16 vCPUs (AMD EPYC)."]}